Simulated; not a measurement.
{"formula": "CoIrAsO6", "space_group": "P-31c", "property": "orbital make-up of the electronic states", "method": {"name": "r²SCAN+U (U = 2.3 eV on Co), with Löwdin's projections of the states", "program": "our DFT code", "known_error": "In our tests on eleven compounds of Cr to Ni, VASP's U, which acts on other orbitals than our DFT code's, gave the d states 1 to 9 points more of the valence edge, in one made the lowest empty state another band's, and moved the d states' centre up by up to 0.4 eV and the anion's p down by up to 0.6 in the five where those were compared, while another choice of orbitals often changes a share by 10 to 60% of itself."}, "notes": ["Our DFT code projects the states on free atoms' orbitals, made orthogonal by Löwdin's method, and our own script averages over energy, so counts and shares are approximate.", "A shell's centre is the mean energy of the middle 80% of its filled states, over all its element's atoms, and its marks are the means around their 10% and 90% points. Its count includes its share of the bonds, so a formally empty shell has one too.", "What a shell has below the lowest energy that is counted, as in the 2s bands of N, O and F, is left out, so its count can be short.", "Energies are from the Fermi level, and states are counted down to −12 eV, or −17 for As 4s. A shell may have gaps between its marks, so its centre is a mean and needn't be a level. Weight in a distant band can pull a mark far out, and the centre too.", "The U lowers the filled states of the shell that it acts on and raises the empty ones, so these figures depend on its size.", "Densities of states are of both spins, and are converged to about 5%, except beside narrow peaks and in dips. Those at the Fermi level are averaged over about 0.1 eV, so beside a steep edge they take in its tail.", "The rest of the states lies in shells that aren't named, such as most elements' outer s, or in no orbital, as between the atoms. Most metals' empty p shells aren't projected on, so their neighbours' counts and shares take in part of that weight.", "These states are calculated without spin–orbit coupling, which would split Ir 5d.", "The remaining notes are on the crystal's structure and ground state.", "The magnetic orders were compared without spin–orbit coupling, which is strong on Ir, and can change which is lowest.", "r²SCAN+U can choose the wrong magnetic order, or give one to a crystal that really has none."], "caution": "The crystal's structure or ground state is in some doubt; see the notes after the results.", "structure": {"cell": {"a": 4.98, "c": 8.719}, "sites": [["Co", "2b", 0, 0, 0], ["Ir", "2c", "1/3", "2/3", 0.25], ["As", "2d", "2/3", "1/3", 0.25], ["O", "12i", 0.0165, 0.3623, 0.6344]], "relaxed_in": "r²SCAN+U (U = 2.3 eV on Co)", "starting_structure": "a calculated one from the Alexandria database"}, "values": {"filled_shells": {"Co 3d": {"electrons_per_atom": 7.1, "centre_eV": -3.36, "lower_mark_eV": -6.0, "upper_mark_eV": -1.4}, "Ir 5d": {"electrons_per_atom": 6.4, "centre_eV": -4.28, "lower_mark_eV": -7.9, "upper_mark_eV": -0.5}, "As 4s": {"electrons_per_atom": 0.7, "centre_eV": -10.3, "lower_mark_eV": -11.1, "upper_mark_eV": -3.6}, "As 4p": {"electrons_per_atom": 1.1, "centre_eV": -7.0, "lower_mark_eV": -8.2, "upper_mark_eV": -3.6}, "O 2p": {"electrons_per_atom": 4.9, "centre_eV": -4.42, "lower_mark_eV": -7.8, "upper_mark_eV": -1.6}}, "states_at_the_fermi_level_per_eV_per_atom": 0.13, "mean_states_per_eV_per_atom_in_ranges_from_the_fermi_level": {"−1.5 to 0 eV": 0.39, "−0.3 to 0 eV": 0.15, "0 to 0.3 eV": 0.35, "0 to 1.5 eV": 0.15}, "shares_at_the_fermi_level_percent": {"Ir 5d": 49, "O 2p": 44, "Co 3d": 2, "As 4s": 2, "As 4p": 1, "the rest": 2}, "states_at_the_fermi_level_per_eV_per_atom_of_its_element": {"Co 3d": 0.023, "Ir 5d": 0.6, "As 4s": 0.019, "As 4p": 0.011, "O 2p": 0.088}}, "ground_state": {"method": "r²SCAN+U", "program": "our DFT code", "energy_above_hull_meV_per_atom": 61, "magnetic_order": "ferrimagnetic", "kind_of_order_is_decided_in_this_method": false}, "notes_on_the_results": {"notes": ["Within 1.5 eV of the Fermi level the density of states, per eV and atom and averaged over about 0.1 eV, is highest (0.98) at the lower end of that range. Within 1.5 eV of the Fermi level it is lowest (0.000) at the upper end of that range.", "The remaining notes are on the crystal's structure and ground state.", "The magnetic order is undecided, since the lowest states are too close to rank with confidence.", "The Co and Ir ions lie on a symmetry axis and, by a rough count from the net moment, may have their d level partly filled, and no run started from a Jahn–Teller distortion that alternates from ion to ion. So r²SCAN+U could have missed a gap that needs such a distortion, or an order of the orbitals or charges.", "The electrons with a U may settle in several states, and this is the lowest that a search found in this cell.", "The crystal comes out as a metal with its U, which suits insulators: a U favours moments, and an order of charges or orbitals that would open a gap can be missed."]}, "run_times": {"this_property": ["Our DFT code, r²SCAN+U single point with density of states (18 atoms, 256 k-points, 1,800-point k-mesh for the density of states, spin-polarised): 50 s on 16 vCPUs (AMD EPYC)."]}}